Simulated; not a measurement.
{"material": "amorphous As₂₃Te₇₇", "nominal_atomic_percent": {"As": 23.0, "Te": 77.0}, "how_its_cells_were_made": "A learned potential (a NEP) cooled 6 melts of about 100 atoms (starting temperature 1200 K) at 0.7 to 2.1 K/ps, under 0.3 GPa, and another, PET-MAD, annealed them. VASP, in r²SCAN+rVV10 without spin, then relaxed each glass's atoms and volume at 0 K. The melts were cooled under a load, which was chosen to bring six trial glasses near their measured densities. So fast a quench leaves more disorder than a real glass has, and the composition may really crystallise or unmix.", "cell": "Number 2 of 6. One cell's values scatter about the glass's.", "atoms_in_the_cell": {"As": 24, "Te": 79}, "structure": {"method": "A learned potential's quench, last relaxed in r²SCAN+rVV10 by our DFT code.", "cubic_cell_side_angstrom": 15.259, "positions_angstrom": {"As": [[8.92, 7.7, 12.92], [11.76, 10.25, 15.05], [0.08, 1.71, 9.84], [0.42, 6.48, 2.53], [2.65, 7.31, 12.55], [10.37, 14.97, 4.19], [3.8, 11.3, 12.99], [8.59, 7.86, 0.13], [14.66, 12.66, 9.66], [0.97, 9.62, 6.45], [2.42, 5.49, 1.39], [10.38, 12.33, 0.31], [1.75, 12.4, 12.06], [10.6, 13.27, 13.23], [7.37, 1.53, 9.6], [3.8, 1.96, 1.89], [13.12, 0.18, 12.0], [1.86, 12.35, 9.53], [8.01, 14.33, 3.72], [0.97, 2.63, 4.28], [11.32, 0.36, 13.72], [3.51, 2.73, 8.12], [14.15, 10.25, 9.79], [1.2, 12.07, 6.29]], "Te": [[5.83, 5.07, 0.49], [8.6, 2.63, 11.65], [8.76, 11.46, 3.38], [8.01, 8.65, 9.23], [7.41, 14.1, 6.64], [13.62, 3.05, 4.79], [8.15, 11.02, 15.16], [7.6, 9.58, 5.09], [8.34, 10.26, 12.5], [8.8, 14.94, 1.04], [13.91, 14.42, 4.0], [10.13, 3.12, 6.3], [9.98, 0.02, 6.8], [5.12, 13.32, 1.67], [13.75, 10.66, 1.46], [0.01, 0.73, 14.3], [11.51, 4.9, 14.06], [6.0, 1.12, 13.55], [11.1, 12.8, 8.94], [2.05, 1.44, 12.47], [2.1, 9.78, 8.89], [3.97, 0.86, 4.33], [2.83, 0.24, 8.44], [1.24, 3.89, 8.95], [12.89, 4.2, 2.36], [4.95, 9.32, 0.74], [2.95, 14.87, 0.97], [10.74, 9.01, 6.78], [7.18, 14.25, 10.34], [5.76, 2.48, 5.61], [0.55, 7.08, 11.01], [14.33, 5.01, 14.09], [6.72, 6.6, 7.9], [4.28, 9.15, 11.54], [10.81, 8.4, 1.42], [4.09, 6.54, 8.79], [8.75, 5.15, 0.17], [4.19, 11.45, 3.48], [13.27, 12.28, 13.01], [4.01, 5.09, 3.42], [9.75, 6.01, 6.33], [12.8, 9.09, 4.98], [14.71, 13.04, 0.05], [14.9, 9.46, 12.23], [4.98, 2.47, 10.33], [14.81, 7.36, 0.16], [13.37, 6.35, 5.17], [13.96, 12.17, 7.17], [9.25, 5.86, 3.62], [3.91, 3.21, 14.06], [6.83, 1.71, 1.01], [3.09, 8.63, 5.2], [5.44, 7.34, 14.08], [1.34, 8.91, 3.02], [11.7, 3.28, 8.65], [7.98, 11.31, 7.89], [4.52, 12.75, 6.05], [12.65, 0.16, 0.77], [7.63, 13.96, 13.07], [13.77, 0.83, 7.85], [5.12, 10.79, 7.9], [10.98, 2.39, 1.52], [0.82, 12.73, 3.73], [9.75, 4.59, 10.12], [13.48, 2.8, 11.36], [14.23, 6.7, 7.77], [11.54, 7.42, 12.78], [4.15, 5.4, 11.39], [1.22, 3.1, 1.61], [11.64, 10.68, 10.64], [7.89, 1.98, 3.9], [11.52, 12.61, 4.0], [0.87, 0.2, 6.47], [6.97, 7.46, 3.35], [1.94, 4.89, 5.24], [11.86, 7.42, 8.92], [10.8, 15.06, 10.53], [3.55, 14.35, 12.23], [2.54, 10.21, 15.06]]}}, "density": {"method": "The volume that VASP's r²SCAN+rVV10 gave after the learned potential's quench.", "known_error": "It was about 4% under the measured density in 32 chalcogenide glasses and films.", "g_per_cm3": 5.55}, "thermal_conductivity": {"method": "Calculated by the harmonic theory of Allen and Feldman, in r²SCAN+rVV10 without spin, by our plane-wave PAW DFT code. That relaxed the cell's atoms again at its volume, to 0.003 eV/Å, and found its force constants by perturbation theory, at 300 eV and Γ. They were interpolated to 4×4×4 wavevectors. The long-ranged forces of the Born charges are left out in this cell, where the filled and empty levels at that k-point, which may be a defect's, lie within 0.5 eV, and the levels there are smeared by 0.05 eV. A mode's diffusivity sums its couplings to the others by the heat flux, and we gave that sum's delta function a Gaussian's standard deviation of 0.26 meV, which is four spacings of the lower half of the modes. The modes have Bose–Einstein statistics, and the structure is frozen at every temperature. Anharmonicity, the long free paths of sound waves, any electrons' heat and a film's interfaces are left out.", "known_error": "It usually reads low, and it failed its check on changes. For about 35 chalcogenide glasses and films at room temperature, it gave a median of about 0.75 of the measured value, and 0.6 to 1.15 for eight in ten. Most bulk selenides read about 0.7, as did Ge₂Sb₂Te₅, the best-measured film, while one laboratory's films and two Te-rich glasses mostly read high. It followed the changes among bulk Ge–Ga–Se glasses, but among like tellurides it did worse than assuming none. Other temperatures are unchecked, and many such glasses soften or crystallise below 600 K.", "cautions": ["Some of these results are doubtful; see the notes after them."], "at_300_k_w_per_m_k": 0.139, "along_x_y_and_z_at_300_k_w_per_m_k": [0.151, 0.139, 0.128], "by_temperature_w_per_m_k": {"100 K": 0.133, "150 K": 0.137, "200 K": 0.138, "250 K": 0.139, "300 K": 0.139, "400 K": 0.14, "500 K": 0.14, "600 K": 0.14}, "notes_on_the_results": {"cautions": ["In this cell, some interpolated modes away from Γ are imaginary, and are left out.", "In this cell, halving or doubling the Gaussian changes the value at 300 K by 10%.", "In this cell, halving or doubling the Gaussian changes the value at 100 K by 11%."]}}, "notes_on_the_results": {"remarks": ["1 of the 6 melts showed Bragg peaks at first, and ended amorphous only when cooled again, faster."]}, "run_times": ["r²SCAN+rVV10 relaxation, perturbation theory and Allen–Feldman sums in our DFT code (103 atoms): 3,545 s on 16 vCPUs (AMD EPYC)."]}